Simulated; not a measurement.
{"formula": "PrPmO2(O2)", "space_group": "Cm", "property": "effective masses", "method": {"name": "r²SCAN without spin–orbit coupling or phonons, as the bare bands' conductivity masses, averaged over each edge's carriers at 300 K", "program": "Our DFT code and BoltzTraP2 26.3.1", "known_error": "We have no test with 4f electrons in the core, and in our tests against HSE06 with spin–orbit coupling, r²SCAN's mean masses were 8% off for the electrons of 12 semiconductors and 13% off for the holes of nine, which were mostly too light."}, "notes": ["A carrier's mass is the harmonic mean over directions.", "The distance to the next band is the least at one k-point, among the states within 0.1 eV of the edge.", "Real 4f levels, which are left out, can lie within the gap, and then take the place of a band edge.", "Coordinates of k are in the reciprocal axes of the conventional cell.", "The remaining notes are on the crystal's structure and ground state.", "Pr and Pm are calculated as trivalent, with their 4f electrons held in the core, so those moments and levels are left out. Their PAW files are pslibrary's, regenerated with an added f projector that was set by agreement with VASP.", "Pr's filled 4f level can really lie above the anions' bands, and narrow the gap greatly.", "The gap in r²SCAN is usually too narrow, unless a real 4f level lies inside it."], "structure": {"cell": {"a": 6.726, "b": 4.037, "c": 6.521, "beta": 97.92}, "sites": [["Pr", "2a", 0, 0, 0], ["Pm", "2a", 0.3965, 0, 0.4623], ["O", "2a", 0.0469, 0, 0.3778], ["O", "2a", 0.3518, 0, 0.0944], ["O", "2a", 0.6212, 0, 0.7984], ["O", "2a", 0.7762, 0, 0.6559]], "relaxed_in": "r²SCAN", "starting_structure": "a calculated one from the Alexandria database"}, "values": {"electron_mass_mₑ": 0.93, "electron_masses_by_direction_mₑ": {"at 13° from the normal to the ab plane": 2.2, "across that direction": 0.72}, "electron_density_of_states_mass_mₑ": 1.6, "effective_density_of_conduction_states_at_300_K_per_cm3": 5.1e+19, "conduction_bottom_at": "near k = (0.99, 0.33, −0.51)", "distance_to_the_next_conduction_band_eV": 0.6, "hole_mass_mₑ": 1.6, "hole_masses_by_direction_mₑ": {"along b": 0.95, "at 12° from the normal to the bc plane": 1.8, "at 12° from c": 4.2}, "hole_density_of_states_mass_mₑ": 3.5, "effective_density_of_valence_states_at_300_K_per_cm3": 1.6e+20, "valence_top_at": "zone-boundary point k = (0.5, 0.5, −0.5)", "distance_to_the_next_valence_band_eV": 0.41}, "ground_state": {"method": "r²SCAN", "program": "our DFT code", "energy_above_hull_meV_per_atom": 3, "magnetic_order_without_4f_moments": "none"}, "run_times": {"this_property": ["Our DFT code, r²SCAN single point with band energies, 6 runs (6 atoms, 108 k-points): from 8 s (bands at 1 k-point) to 22 s (bands at 320 k-points) on 4 vCPUs (Intel Xeon), summing to 1.8 min.", "BoltzTraP2, band interpolation and Boltzmann transport (6 atoms, 4 bands, 699 irreducible k-points): 17 s on 4 vCPUs (AMD EPYC).", "Together these used 8.1 vCPU-minutes."]}}